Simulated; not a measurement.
{"formula": "Rb2GaAlSe4", "space_group": "Fddd", "property": "band gap", "method": {"name": "HSE06, without phonons or spin–orbit coupling, but for the values that name the coupling", "program": "dft", "known_error": "In our tests on 150 semiconductors to which it gave 1 to 4 eV, HSE06 missed the measured gap by 0.3 eV on average, and was up to about 1 eV too narrow in ionic ones."}, "values": {"band_gap_eV": 3.3, "gap_type": "direct", "valence_top_at": "Γ", "conduction_bottom_at": "Γ", "least_direct_gap_eV": 3.3, "band_gap_with_spin_orbit_eV": 3.3}, "structure": {"origin_choice": 2, "cell": {"a": 6.016, "b": 13.684, "c": 24.084}, "sites": [["Rb", "16g", 0.125, 0.125, 0.4444], ["Ga", "8a", 0.125, 0.125, 0.125], ["Al", "8b", 0.125, 0.125, 0.625], ["Se", "32h", 0.1216, 0.278, 0.9298]], "relaxed_in": "r²SCAN+rVV10", "starting_structure": "a calculated one from the Alexandria database"}, "ground_state": {"method": "r²SCAN+rVV10", "program": "dft", "energy_above_hull_meV_per_atom": 40, "band_gap_eV": 2.77, "magnetic_order": "none"}, "notes_on_the_results": {"notes": ["Spin–orbit coupling doesn't change the gap in r²SCAN on this structure, and so is taken not to change HSE06's."]}, "run_times": {"this_property": ["HSE06 single point with band energies (16 atoms, 24 k-points, bands at 3 k-points): 49 s on 16 vCPUs (Intel Xeon).", "r²SCAN single point, 2 runs (16 atoms): 9 s (20 k-points) and 21 s (80 k-points) on 4 vCPUs (Intel Xeon).", "r²SCAN single point with band energies (16 atoms, 20 k-points, bands at 45 k-points): 15 s on 16 vCPUs (Intel Xeon).", "r²SCAN single point with band energies, 2 runs (16 atoms, 20 k-points): 15 s (bands at 15 k-points) and 16 s (bands at 19 k-points) on 4 vCPUs (Intel Xeon).", "r²SCAN+SOC single point with band energies (16 atoms, 20 k-points, with a search for the band edges over many further k-points): 58 s on 16 vCPUs (Intel Xeon).", "Together these used 37 vCPU-minutes.", "Of these, the runs added for a study of the band edges with spin–orbit coupling (methods run: r²SCAN, r²SCAN+SOC) used 24 vCPU-minutes.", "A calculation may also rest on runs that weren't added for it."]}}